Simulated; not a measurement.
{"material": "A free film of rhombohedral (R3) HfO2 with (111) faces, 5 layers of cations thick, at +1.5% biaxial strain, bare", "series": ["A free film of rhombohedral (R3) HfO2 with (111) faces, 5 layers of cations thick, bare. What changes is the strain.", "A free film of HfO2 with faces that come from the fluorite cube's {111}, 5 layers of cations thick, at +1.5% biaxial strain, bare. What changes is the phase and its face."], "method": "Plane-wave PAW DFT in VASP 6.6.1, with static nuclei and a 600 eV cutoff, on a neutral periodic film of Hf20O40 with 14 Å of vacuum and a dipole correction. It was cut from the crystal's r²SCAN+rVV10 structure (indexed on a cell of 5.103, 5.103 and 5.103 Å at 88.7°, 88.7° and 88.7°), with a face of 7.239 × 7.239 Å at 60.0°. Energies are on a 1×2 k-mesh that is shifted off Γ. Levels are on a 2×2 one with Γ, which can miss a band's edge, and so are HSE06's energies, as differences from r²SCAN+rVV10's. One-shot HSE06 is HSE06's energy and levels on r²SCAN+rVV10's orbitals, without self-consistency. There is no vibrational energy, substrate or electrode. The learned potential PET-MAD, with an electrostatic term of ours, relaxed 575 arrangements of a face on 1 cut between the layers of cations, with the inside held, and then 37 whole films. It also relaxed 1 start made from the forms that like films take at another thickness or strain, in a smaller cell or in a like compound. With steps from PET-MAD, r²SCAN+rVV10 relaxed 4 structures, and this is the lowest. The others ended +0.01, +0.03 and +1.18 eV from it. One that only DFT keeps may have little or no barrier against leaving its phase. No larger cell was searched, and no other phase unless this film or a like one fell into it. Every atom was free, with no symmetry. The other functionals' values are single points on that structure and on its crystal's. By our own marks, a film keeps its phase if at most a twentieth of its middle layers' bonds break, as few are new, and as vectors they lie within 0.25 Å of the crystal's on average. A bond that moves by over 1.2 Å counts as broken.", "known_errors": ["r²SCAN+rVV10's bare surface energies, as means over Wulff shapes, against 17 measured on oxides, nearly all by calorimetry on powders: 28% off on average (our mark is 25%), and 7 are too large in size; the changes between them are 79% off (mark 50%), and 37 of 49 go the right way. This missed our marks. The measurements disagree too: monoclinic ZrO2 has 3.45 J/m² by its heat of solution (Radha et al., 2009), and 1.93 by that of adsorbing water (Drazin and Castro, 2015).", "r²SCAN+rVV10's shifts of the outer atoms, against 18 from diffraction on TiO2, Al2O3, MgO and ZnO: 64% off on average (our mark is 40%), and 12 are too large in size; 16 of 18 have the right sign. This missed our marks.", "The crystals' ionisation energies in HSE06, one-shot or self-consistent, against 9 from photoemission on oxides and GaN: 7% off on average (our mark is 10%), and 3 are too large in size; the changes between them are 71% off (mark 50%), and 24 of 27 go the right way. This missed our marks.", "A search with twice the effort, from another seed, found a lower form, by over 0.02 J/m², in 0 of 40 bare films that keep their phase. The largest gain was 0.00 J/m², or 0% of their mean surface energy.", "The records give the forms so found, but a film with no such start may have missed as much.", "In PBEsol, Quantum ESPRESSO's energies for each area differ from VASP's by 1.1% on average, in 82 of our bare films.", "On average over the 348 of our bare HfO2 films that had both, one-shot HSE06 differs from self-consistent HSE06 by 0.3% in the energy for each area, +0.05 eV (+0.6%) in the ionisation energy and +0.13 eV (+2.5%) in the gap.", "Another code, our DFT code, with its own PAW files, puts the polar, antipolar and tetragonal crystals' r²SCAN+rVV10 energies over the monoclinic's within 2.1 meV per cation of VASP's, and within 3.5%."], "doubts": ["Some of these results are doubtful; see the notes after them."], "thickness_at_the_crystal's_density_nm": 1.49, "r²SCAN+rVV10_phase": "Of the 53 bonds that its middle has as cut, it has broken 2, and it has made 2 new. As vectors they lie 0.39 Å from the crystal's. The coordination there is 6.6. So it has left its phase, as it was cut. Of the compound's crystals that we calculated, each turned and strained to fit, the nearest to its middle is polar orthorhombic (Pca2₁), with the atoms a root-mean-square 0.08 Å off, and the next is rhombohedral (R3), at 0.24 Å.", "energies": {"about": "The film's energy over that of its crystal under the same strain, for the area of its two faces, so it's their mean.", "excess_energy_J_per_m2": {"r²SCAN+rVV10": 1.238, "r²SCAN": 1.004, "PBEsol": 0.938, "LDA": 1.13, "one-shot HSE06": 0.871, "spread_as_percent_of_the_main_value": 30}, "the_compound's_usual_phase": "monoclinic (P2₁/c)", "the_film's_energy_over_that_phase's_crystal_meV_per_cation": {"r²SCAN+rVV10": 557.1, "r²SCAN": 499.3, "PBEsol": 475.4, "LDA": 538.5, "one-shot HSE06": 471.6}, "its_own_crystal's_part_of_that_meV_per_cation": {"r²SCAN+rVV10": 206.3, "r²SCAN": 215.0, "PBEsol": 209.7, "LDA": 218.4, "one-shot HSE06": 224.7}}, "r²SCAN+rVV10_stress": {"about": "The film's stress beyond its crystal's, as the mean of its two faces. It's positive where a face would shrink, and x is along the cell's first axis.", "excess_stress_N_per_m": {"xx": -0.37, "yy": 1.89, "xy": -1.38}, "the_crystal's_own_GPa": {"xx": 5.35, "yy": 5.35, "xy": 0.0}}, "r²SCAN+rVV10_polarisation": {"the_crystal's_bound_charge_by_formal_charges": "1.06 e on each face of the cell (37 μC/cm²), positive on the top"}, "levels_eV": {"the_top's_vacuum_over_the_bottom's": {"r²SCAN+rVV10": -2.1, "r²SCAN": -2.1, "PBEsol": -1.92, "LDA": -1.9}, "about_the_edges": "Against the vacuum beside each face. The film's own edges are its last filled and first empty levels, wherever in the film they lie.", "the_film's_own_edges": {"r²SCAN+rVV10": {"top": {"ionisation_energy": 5.04, "electron_affinity": 2.2}, "bottom": {"ionisation_energy": 7.14, "electron_affinity": 4.3}, "gap": 2.84}, "one-shot HSE06": {"top": {"ionisation_energy": 5.79, "electron_affinity": 1.77}, "bottom": {"ionisation_energy": 7.88, "electron_affinity": 3.87}, "gap": 4.01}}}, "r²SCAN+rVV10_structure": {"about": "Coordinations are Hoppe's effective ones, with their weighted bond lengths. An anion's charge is Bader's, with its hydrogens'. A face's anions are those down to 1.2 Å under its outer layer of cations.", "space_group_within_0.05_A": "P1", "its_cut_leaves_two_like_faces": false, "the_crystal": {"coordination": 6.8, "bond_A": 2.142, "bader_charge_e": 2.68, "anions": ["4 O on 3 cations at 2.09 Å, -1.32 e", "4 O on 4 cations at 2.20 Å, -1.35 e"]}, "layers_of_cations_from_the_top": {"coordination": [5.6, 6.7, 6.6, 6.7, 5.7], "bond_A": [2.111, 2.125, 2.127, 2.128, 2.112], "bader_charge_e": [2.63, 2.66, 2.67, 2.67, 2.64]}, "spacings_between_them_A": [2.925, 2.939, 2.937, 2.924], "their_changes_from_the_crystal's_percent": [-1.6, -1.2, -1.2, -1.6], "each_face's_anions_and_any_foreign_ones_inside": {"top": ["1 O on 2 cations at 2.01 Å, -1.28 e", "5 O on 3 cations at 2.17 Å, -1.34 e", "2 O on 4 cations at 2.17 Å, -1.34 e"], "bottom": ["2 O on 2 cations at 1.99 Å, -1.25 e", "4 O on 3 cations at 2.14 Å, -1.33 e", "2 O on 4 cations at 2.19 Å, -1.33 e"]}, "cell_A": [[7.239, 0.0, 0.0], [3.619, 6.269, 0.0], [0.0, 0.0, 27.8]], "fractional_positions": {"O": "0.0227 0.6843 0.7486; 0.6466 0.1559 0.7453; 0.1812 0.1300 0.7408; 0.6494 0.6581 0.7263; 0.3280 0.3363 0.6895; 0.8508 0.2745 0.6862; 0.2652 0.7518 0.6853; 0.7776 0.9145 0.6720; 0.3787 0.0141 0.6452; 0.9853 0.4969 0.6427; 0.5328 0.4541 0.6318; 0.0075 0.0006 0.6094; 0.6718 0.6754 0.5851; 0.1898 0.6127 0.5829; 0.6016 0.0967 0.5788; 0.1283 0.2608 0.5683; 0.7197 0.3570 0.5392; 0.3273 0.8371 0.5368; 0.8724 0.8013 0.5255; 0.3482 0.3468 0.5033; 0.0129 0.0225 0.4795; 0.5282 0.9592 0.4777; 0.9453 0.4420 0.4743; 0.4692 0.6040 0.4621; 0.0613 0.7062 0.4331; 0.6729 0.1777 0.4302; 0.2122 0.1434 0.4204; 0.6884 0.6923 0.3989; 0.3514 0.3670 0.3748; 0.8711 0.3050 0.3713; 0.2888 0.7882 0.3677; 0.8111 0.9495 0.3562; 0.0043 0.5343 0.3276; 0.4006 0.0494 0.3271; 0.5512 0.4870 0.3143; 0.0280 0.0444 0.2926; 0.6777 0.7084 0.2685; 0.1930 0.6658 0.2669; 0.6295 0.1377 0.2613; 0.1351 0.3104 0.2514", "Hf": "0.9796 0.9524 0.7166; 0.0060 0.4471 0.7149; 0.4931 0.9986 0.7132; 0.5354 0.4508 0.7061; 0.3322 0.3047 0.6120; 0.3427 0.7841 0.6099; 0.8545 0.3258 0.6059; 0.8641 0.8058 0.6022; 0.6711 0.6503 0.5063; 0.6851 0.1274 0.5033; 0.1931 0.6714 0.5000; 0.2069 0.1497 0.4974; 0.0123 0.9977 0.4012; 0.0281 0.4730 0.3991; 0.5296 0.0170 0.3933; 0.5479 0.4910 0.3908; 0.3581 0.8112 0.2954; 0.8807 0.3778 0.2912; 0.3465 0.3406 0.2909; 0.8654 0.8617 0.2862"}}, "notes_on_the_results": {"doubts": ["This film has left the phase that it was cut from, so its values are those of what it became, and its energy for each area isn't that phase's surface energy. "]}, "run_times": ["a crystal's r²SCAN+rVV10 relaxation in VASP, with steps from PET-MAD, 7 runs (12 atoms): 264 to 615 s each on 8 vCPUs (AMD EPYC).", "a search of the faces with the learned potential PET-MAD, 2 runs (60 atoms): 569 to 986 s each on 16 vCPUs (AMD EPYC).", "a film's r²SCAN+rVV10 relaxation in VASP, with steps from PET-MAD, 5 runs (60 atoms): 615 to 2,139 s each on 16 vCPUs (AMD EPYC, Intel Xeon).", "relaxations with the learned potential PET-MAD (60 atoms): 57 s on 8 vCPUs (AMD EPYC).", "a film's single points in VASP, in r²SCAN+rVV10, r²SCAN, PBEsol and the LDA, with Bader's charges by critic2 (60 atoms): 1,241 s on 16 vCPUs (Intel Xeon).", "a film's one-shot HSE06 single point in VASP, after one in r²SCAN+rVV10 (60 atoms): 1,403 s on 16 vCPUs (AMD EPYC).", "a crystal's single points in VASP, in r²SCAN+rVV10, r²SCAN, PBEsol and the LDA, with Bader's charges by critic2, 3 runs (12 atoms): 163 to 290 s each on 8 vCPUs (AMD EPYC).", "a crystal's one-shot HSE06 single point in VASP, after one in r²SCAN+rVV10, 4 runs (12 atoms): 122 to 214 s each on 8 vCPUs (AMD EPYC).", "a crystal's r²SCAN+rVV10 relaxation in VASP, with steps from PET-MAD, 3 runs (12 to 24 atoms): 415 to 482 s each on 16 vCPUs (AMD EPYC).", "a crystal's single points in VASP, in r²SCAN+rVV10, r²SCAN, PBEsol and the LDA, with Bader's charges by critic2 (12 atoms): 176 s on 16 vCPUs (AMD EPYC)."]}